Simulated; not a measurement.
{"series": "CH3C(C)CH2* + O* → CH3C(C)CH* + OH*, on the clean faces of conductors", "what_changes": "the face", "about": "These values are gathered from the members' own records, and the series may have further members that aren't given here. A pair of members is compared in the methods that have both. The methods disagree on it if two put it in opposite orders, each by more than any stated margin, and it's otherwise too close to tell if one is within that margin. Signs are counted likewise. A percentage is null where the mean size is within the margin. Agreement between methods doesn't show that they're right.", "quantities": [{"quantity": "the reaction's energy, in eV", "methods_and_checks": ["Plane-wave PAW DFT. rev-vdW-DF2 made the structures and vibrations, from starts that learned potentials proposed, and r²SCAN+rVV10, optB88-vdW and RPBE are single points on those structures. optB88-vdW is close kin to rev-vdW-DF2, so their agreement shows little, and RPBE has no dispersion, so it binds large fragments too weakly. A star marks what is adsorbed. Each fragment is alone in its cell on a clean face, where a film that grows is crowded and rough. Energies are electronic, with no zero-point energy unless they say so. Against 9 binding energies of H, O and small molecules on Ru, Rh and Ir, derived from measurements, the mean absolute error was 0.33 eV (29% of the mean size) in rev-vdW-DF2, 0.49 (43%) in r²SCAN+rVV10, 0.33 (29%) in optB88-vdW and 0.29 (25%) in RPBE. In rev-vdW-DF2, all of them were too strong. RPBE's error is mostly that of NH₃ and two alkanes, which it binds too weakly or not at all. In rev-vdW-DF2, 7 differences between them of over 0.2 eV (0.61 on average) were 25% off, and 100% had the right sign. So rev-vdW-DF2 missed our pass mark (0.2 eV and 25%, with differences under 50% off and 85% right in sign). Trends between faces are barely tested. No measured case had a halogen, a precursor or a large ligand, or was on Mo or a compound."], "members": [{"member": "Mo(110)", "rev-vdW-DF2": 0.6, "r²SCAN+rVV10": 0.54, "optB88-vdW": 0.66, "RPBE": 0.63}, {"member": "Ru(0001)", "rev-vdW-DF2": 0.49, "r²SCAN+rVV10": 0.54, "optB88-vdW": 0.5, "RPBE": 0.45}, {"member": "W(110)", "rev-vdW-DF2": 0.73, "r²SCAN+rVV10": 0.64, "optB88-vdW": 0.78, "RPBE": 0.71}], "agreement": {"margin": 0.05, "all methods but RPBE": {"on_each_member's_sign": {"agree": 3, "disagree": 0}, "on_each_pair's_order": {"agree": 2, "disagree": 0, "too_close_to_tell": 1}}, "all methods": {"on_each_member's_sign": {"agree": 3, "disagree": 0}, "on_each_pair's_order": {"agree": 2, "disagree": 0, "too_close_to_tell": 1}}, "r²SCAN+rVV10 against rev-vdW-DF2": {"on_each_member's_sign": {"agree": 3, "disagree": 0}, "on_each_pair's_order": {"agree": 2, "disagree": 0, "too_close_to_tell": 1}, "mean_difference": -0.0333, "mean_absolute_difference_as_percent_of_the_mean_size": 11.0, "mean_absolute_difference_in_changes_between_members_as_percent_of_their_mean_size": 58.3}, "optB88-vdW against rev-vdW-DF2": {"on_each_member's_sign": {"agree": 3, "disagree": 0}, "on_each_pair's_order": {"agree": 3, "disagree": 0}, "mean_difference": 0.04, "mean_absolute_difference_as_percent_of_the_mean_size": 6.6, "mean_absolute_difference_in_changes_between_members_as_percent_of_their_mean_size": 20.8}, "RPBE against rev-vdW-DF2": {"on_each_member's_sign": {"agree": 3, "disagree": 0}, "on_each_pair's_order": {"agree": 3, "disagree": 0}, "mean_difference": -0.01, "mean_absolute_difference_as_percent_of_the_mean_size": 4.9, "mean_absolute_difference_in_changes_between_members_as_percent_of_their_mean_size": 29.2}}}, {"quantity": "the barrier, as the rise from the reactants to the highest of them, the top and the products, in eV", "methods_and_checks": ["Plane-wave PAW DFT. rev-vdW-DF2 made the structures and vibrations, from starts that learned potentials proposed, and r²SCAN+rVV10, optB88-vdW and RPBE are single points on those structures. optB88-vdW is close kin to rev-vdW-DF2, so their agreement shows little, and RPBE has no dispersion, so it binds large fragments too weakly. A star marks what is adsorbed. Each fragment is alone in its cell on a clean face, where a film that grows is crowded and rough. Energies are electronic, with no zero-point energy unless they say so. Against 15 barriers of small molecules on Ru, Rh, Ir and NiAl, derived from measurements (three are those of functionals that match molecular beams, one of them RPBE), the mean absolute error was 0.41 eV (46% of the mean size) in rev-vdW-DF2, 0.50 (55%) in r²SCAN+rVV10, 0.35 (39%) in optB88-vdW and 0.16 (18%) in RPBE. On average rev-vdW-DF2 put the 7 from the gas 0.56 eV (77%) too low, the 5 splittings on the surface 0.29 eV (31%) too low and the 3 recombinations 0.28 eV (22%) too high. In rev-vdW-DF2, 29 differences between them of over 0.2 eV (0.87 on average) were 58% off, and 86% had the right sign. So rev-vdW-DF2 missed our pass mark (0.2 eV and 25%, with differences under 50% off and 85% right in sign). RPBE met it. Trends between faces are barely tested. No measured case had a halogen, a precursor or a large ligand, or was on Mo or a silicide."], "members": [{"member": "Mo(110)", "rev-vdW-DF2": 1.25, "r²SCAN+rVV10": 1.3, "optB88-vdW": 1.3, "RPBE": 1.3}, {"member": "Ru(0001)", "rev-vdW-DF2": 1.47, "r²SCAN+rVV10": 1.57, "optB88-vdW": 1.53, "RPBE": 1.49}, {"member": "W(110)", "rev-vdW-DF2": 1.25, "r²SCAN+rVV10": 1.32, "optB88-vdW": 1.28, "RPBE": 1.29}], "agreement": {"margin": 0.05, "all methods but RPBE": {"on_each_member's_sign": {"agree": 3, "disagree": 0}, "on_each_pair's_order": {"agree": 2, "disagree": 0, "too_close_to_tell": 1}}, "all methods": {"on_each_member's_sign": {"agree": 3, "disagree": 0}, "on_each_pair's_order": {"agree": 2, "disagree": 0, "too_close_to_tell": 1}}, "r²SCAN+rVV10 against rev-vdW-DF2": {"on_each_member's_sign": {"agree": 3, "disagree": 0}, "on_each_pair's_order": {"agree": 2, "disagree": 0, "too_close_to_tell": 1}, "mean_difference": 0.0733, "mean_absolute_difference_as_percent_of_the_mean_size": 5.5, "mean_absolute_difference_in_changes_between_members_as_percent_of_their_mean_size": 22.7}, "optB88-vdW against rev-vdW-DF2": {"on_each_member's_sign": {"agree": 3, "disagree": 0}, "on_each_pair's_order": {"agree": 2, "disagree": 0, "too_close_to_tell": 1}, "mean_difference": 0.0467, "mean_absolute_difference_as_percent_of_the_mean_size": 3.5, "mean_absolute_difference_in_changes_between_members_as_percent_of_their_mean_size": 13.6}, "RPBE against rev-vdW-DF2": {"on_each_member's_sign": {"agree": 3, "disagree": 0}, "on_each_pair's_order": {"agree": 2, "disagree": 0, "too_close_to_tell": 1}, "mean_difference": 0.0367, "mean_absolute_difference_as_percent_of_the_mean_size": 2.8, "mean_absolute_difference_in_changes_between_members_as_percent_of_their_mean_size": 13.6}}}]}